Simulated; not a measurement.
{"material": "Ta2AlC", "structure_type": "211 MAX phase", "space_group": "P6_3/mmc (194)", "method": "Plane-wave PAW DFT, on a perfect, fully ordered crystal. r²SCAN, PBEsol and RPBE each relaxed it at 0 K within its space group, and searched its primitive cell for a lower electronic or magnetic state. Each keeps its own lattice. The main method is r²SCAN, whose lattice and moments any further method takes, with no such search. Spin–orbit coupling is left out unless it's named. The linearised Boltzmann equation was solved with harmonic phonons and their couplings from density-functional perturbation theory. It leaves out thermal expansion, anharmonicity, defects, and scattering by other electrons or by spins. A mean resistivity is that of the mean conductivity. A mean free path is the Fermi surface's ρλ over the resistivity, unless it's weighted by the current.", "lab_check": "This method missed its lab check. At room temperature the main method differed from the measured phonon-limited resistivities of 10 compounds by a factor of 1.6 on average (7 too low). Studies of one compound can differ by 70%. It differed from 16 less certain values, most of which include defects' resistance, by a factor of 1.9 on average (15 too low).", "conventional_cell_by_method": {"r²SCAN": {"a_A": 3.0756, "c_A": 13.9304}, "PBEsol": {"a_A": 3.0681, "c_A": 13.8511}, "RPBE": {"a_A": 3.1092, "c_A": 14.0318}}, "primitive_cell_in_r²SCAN": {"vectors_A": [[3.0756, 0.0, 0.0], [-1.5378, 2.6635, 0.0], [0.0, 0.0, 13.9304]], "fractional_sites": [["Ta", 0.3333, 0.6667, 0.5902], ["Ta", 0.6667, 0.3333, 0.4098], ["Ta", 0.6667, 0.3333, 0.0902], ["Ta", 0.3333, 0.6667, 0.9098], ["Al", 0.3333, 0.6667, 0.25], ["Al", 0.6667, 0.3333, 0.75], ["C", 0.0, 0.0, 0.0], ["C", 0.0, 0.0, 0.5]]}, "by_method": {"r²SCAN": {"resistivity_uohm_cm": {"295 K": {"along a": 9.72, "along c": 51.6, "mean": 13.3}, "373 K": {"along a": 13.0, "along c": 68.8, "mean": 17.8}, "673 K": {"along a": 25.2, "along c": 135.0, "mean": 34.6}}, "at_295_K": {"mean_free_path_nm": {"along a": 10.5, "along c": 8.96}, "current_weighted_mean_free_path_nm": {"along a": 11.5, "along c": 9.64}}, "on_the_0_K_Fermi_surface": {"electron_phonon_coupling": 0.32, "transport_coupling": {"along a": 0.335, "along c": 0.317}, "log_mean_phonon_meV": 22.0, "squared_plasma_energy_eV2": {"along a": 34.6, "along c": 6.44}}}, "PBEsol": {"resistivity_uohm_cm": {"295 K": {"along a": 9.6, "along c": 47.2, "mean": 13.1}, "373 K": {"along a": 12.8, "along c": 62.9, "mean": 17.5}, "673 K": {"along a": 24.9, "along c": 123.0, "mean": 33.9}}, "at_295_K": {"mean_free_path_nm": {"along a": 10.3, "along c": 8.82}, "current_weighted_mean_free_path_nm": {"along a": 11.4, "along c": 9.62}}, "on_the_0_K_Fermi_surface": {"electron_phonon_coupling": 0.307, "transport_coupling": {"along a": 0.315, "along c": 0.301}, "log_mean_phonon_meV": 21.8, "squared_plasma_energy_eV2": {"along a": 33.4, "along c": 6.7}}}, "RPBE": {"resistivity_uohm_cm": {"295 K": {"along a": 10.7, "along c": 52.4, "mean": 14.6}, "373 K": {"along a": 14.3, "along c": 69.6, "mean": 19.4}, "673 K": {"along a": 27.7, "along c": 136.0, "mean": 37.7}}, "at_295_K": {"mean_free_path_nm": {"along a": 9.54, "along c": 8.21}, "current_weighted_mean_free_path_nm": {"along a": 10.6, "along c": 8.91}}, "on_the_0_K_Fermi_surface": {"electron_phonon_coupling": 0.317, "transport_coupling": {"along a": 0.327, "along c": 0.312}, "log_mean_phonon_meV": 20.9, "squared_plasma_energy_eV2": {"along a": 31.4, "along c": 6.32}}}, "r²SCAN with spin–orbit coupling": {"resistivity_uohm_cm": {"295 K": {"along a": 12.2, "along c": 84.5, "mean": 17.1}, "373 K": {"along a": 15.9, "along c": 110.0, "mean": 22.3}, "673 K": {"along a": 29.3, "along c": 203.0, "mean": 40.9}}, "at_295_K": {"mean_free_path_nm": {"along a": 8.54, "along c": 6.4}, "current_weighted_mean_free_path_nm": {"along a": 9.67, "along c": 7.38}}, "on_the_0_K_Fermi_surface": {"electron_phonon_coupling": 0.395, "transport_coupling": {"along a": 0.44, "along c": 0.419}, "log_mean_phonon_meV": 20.8, "squared_plasma_energy_eV2": {"along a": 32.7, "along c": 4.82}}}}, "mean_resistivity_at_295_K": {"range_across_methods_as_percent_of_their_mean": 28.0, "over_copper's_in_the_same_functional": {"r²SCAN": 8.03, "PBEsol": 8.06, "RPBE": 7.82, "r²SCAN with spin–orbit coupling": 10.3}}, "convergence_in_r²SCAN_at_295_K": {"meshes": {"electrons": [20, 20, 4], "phonons": [5, 5, 1], "scattering": [20, 20, 8]}, "compared_with": {"electrons": [35, 35, 6], "phonons": [7, 7, 2], "scattering": [28, 28, 12]}, "largest_change_of_the_resistivity_along_an_axis_percent": 0.1}, "run_times": ["r²SCAN relaxation of the crystal, with a search for lower electronic states, in the DFT code (8 atoms): 62 s on 32 vCPUs (AMD EPYC).", "PBEsol relaxation of the crystal, with a search for lower electronic states, in the DFT code (8 atoms): 26 s on 32 vCPUs (AMD EPYC).", "RPBE relaxation of the crystal, with a search for lower electronic states, in the DFT code (8 atoms): 71 s on 32 vCPUs (AMD EPYC).", "r²SCAN phonons and phonon-limited resistivity, in the DFT code, 3 runs (8 atoms): 939 to 5,501 s each on 32 vCPUs (AMD EPYC).", "PBEsol phonons and phonon-limited resistivity, in the DFT code, 2 runs (8 atoms): 619 to 637 s each on 32 vCPUs (AMD EPYC).", "RPBE phonons and phonon-limited resistivity, in the DFT code, 2 runs (8 atoms): 611 to 813 s each on 32 vCPUs (AMD EPYC).", "r²SCAN with spin–orbit coupling phonons and phonon-limited resistivity, in the DFT code, 2 runs (8 atoms): 4,445 to 4,976 s each on 32 vCPUs (AMD EPYC)."]}